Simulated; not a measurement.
{"formula": "K3Ac2NpS6", "space_group": "C2/m", "property": "band gap", "method": {"name": "HSE06, without phonons or spin–orbit coupling", "program": "dft", "known_error": "We have no test on such magnets, and in our tests on four magnetic dioxides of actinides HSE06 missed the measured gap by 0.3 eV on average."}, "notes": ["Whether the gap is direct is judged in the zone of the magnetic cell, which is twice as large as the crystal's primitive cell and folds its bands.", "Spin–orbit coupling, which is left out, splits a partly filled f shell, and may change this gap markedly.", "The remaining notes are on the crystal's structure and ground state.", "A partly filled 5f shell has several states in r²SCAN, and a calculation can end in one that is up to 0.1 eV per atom above the lowest, with another gap and another ranking of the magnetic orders.", "The ground state's moments on neptunium are the spins alone, without the orbital moments that spin–orbit coupling brings. The real moments on neptunium, and their order, may be quite different, or they may vanish.", "r²SCAN puts the filled 5f levels of neptunium too high and the empty ones too low, so the real gap may be much wider than r²SCAN's.", "r²SCAN+rVV10 can choose the wrong magnetic order, or give one to a crystal that really has none."], "values": {"band_gap_eV": 2.31, "gap_type": "indirect, but nearly direct", "least_direct_gap_eV": 2.32, "band_gap_with_spin_orbit_eV": null}, "structure": {"cell": {"a": 7.495, "b": 12.983, "c": 7.69, "beta": 108.99}, "sites": [["K", "2a", 0, 0, 0], ["K", "4g", 0, 0.333, 0], ["Ac", "4h", 0, 0.1666, 0.5], ["Np", "2d", 0, 0.5, 0.5], ["S", "4i", 0.2512, 0, 0.7138], ["S", "8j", 0.2318, 0.3398, 0.7149]], "relaxed_in": "r²SCAN+rVV10", "starting_structure": "a calculated one from the Alexandria database"}, "ground_state": {"method": "r²SCAN+rVV10", "program": "dft", "energy_above_hull_meV_per_atom": 6, "band_gap_eV": 1.43, "band_gap_with_spin_orbit_eV": 1.18, "magnetic_order": "antiferromagnetic"}, "notes_on_the_results": {"notes": ["HSE06 with spin–orbit coupling isn't set up here for magnets. The change that the coupling makes in r²SCAN+rVV10 would leave a gap of 2.07 eV, but what it does to this partly filled shell there needn't hold in HSE06.", "The remaining notes are on the crystal's structure and ground state.", "The spins lie 7.5 Å or more apart and hardly couple, so they would be paramagnetic at all but the lowest temperatures."]}, "run_times": {"this_property": ["HSE06 single point with band energies, 2 runs (24 atoms, 8 k-points, bands at 2 k-points, spin-polarised): 8.0 to 74 min each on 32 vCPUs (Intel Xeon).", "PBEsol+U single point, 2 runs (24 atoms, 4 k-points, spin-polarised): 29 to 97 s each on 4 vCPUs (Intel Xeon).", "PBEsol+U single point (24 atoms, 4 k-points, spin-polarised): 2.5 min on 16 vCPUs (Intel Xeon).", "PBEsol+U search for the lowest filling of the orbitals (24 atoms, 4 k-points, spin-polarised, light settings): 73 s on 4 vCPUs (Intel Xeon).", "Together these used 45 vCPU-hours."]}}